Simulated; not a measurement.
{"formula": "In2AlAs3", "space_group": "I-4m2", "property": "point defect", "of": {"defect": "In vacancy"}, "method": {"name": "r²SCAN+rVV10 supercell at one k-point, searched from several starting structures in PBEsol, corrected for its size, and set against HSE06's band edges", "program": "VASP 6.6.1, with our DFT code for the band edges and the permittivity, and pydefect 0.10.1 for the correction"}, "notes": ["Charges from +1 to −3 were calculated, in a supercell of 54 atoms whose images lie 12.6 Å apart. There, at one mean-value k-point, away from Γ, VASP relaxed 31 defect structures with PBEsol, and then, with r²SCAN+rVV10, the best at each charge that the defect held. A relaxation stops, often at its first step in the second functional, once it is predicted to gain under 4 meV more in the first or 8 meV in the second, and that gain is counted. One that runs out of steps may have up to 50 meV left. The size correction (after Kumagai and Oba) uses a static permittivity of 12.9 to 13.2 by axis."], "caution": "Some of these results are doubtful; see the notes after them.", "values": {"host_band_gap_eV": 1.12, "stable_charges": [1, -1, -3], "further_charges_may_be_stable": true, "transition_levels": [{"charges": "+1/-1", "above_valence_band_eV": 0.73, "below_conduction_band_eV": 0.39}, {"charges": "-1/-3", "above_valence_band_eV": 0.83, "below_conduction_band_eV": 0.29}], "formation_energy_with_fermi_level_at_valence_band_top_eV": {"+1": 1.68, "0": 2.54, "-1": 3.15, "-2": 4.06, "-3": 4.81}, "formation_energy_with_fermi_level_in_mid_gap_eV": 2.24, "growth_for_these_energies": {"favours_the_defect": "most", "chemical_potentials_from_elements_at_0_K_eV": {"In": -0.72}, "in_equilibrium_with": ["the phases into which the crystal would decompose, in its place", "elemental As", "solid InAs from the Materials Project"]}, "opposite_growth": {"chemical_potentials_from_elements_at_0_K_eV": {"In": 0.0}, "in_equilibrium_with": ["the phases into which the crystal would decompose, in its place", "elemental In"], "adds_to_formation_energy_eV": 0.72}, "capture_of_a_carrier": {"charge_before": -1, "captures": "hole", "zero_phonon_line_eV": 0.61, "relaxation_energy_eV": 0.25, "mean_phonon_energy_meV": 13, "huang_rhys_factor": 20.1, "classical_barrier_to_nonradiative_capture_eV": 0.12, "emission_peak_if_radiative_eV": 0.35, "emission_width_at_300_K_eV": 0.27}}, "structure": {"cell": {"a": 4.196, "c": 17.837}, "sites": [["In", "4e", 0, 0, 0.3374], ["Al", "2a", 0, 0, 0], ["As", "2c", 0, 0.5, 0.25], ["As", "4f", 0, 0.5, 0.5742]], "relaxed_in": "r²SCAN+rVV10", "starting_structure": "a calculated one, made by putting other elements into a structure from the Materials Project or the Crystallography Open Database and relaxing it with the learned potential PET-OMat"}, "ground_state": {"method": "r²SCAN+rVV10", "program": "our DFT code", "energy_above_hull_meV_per_atom": 13, "magnetic_order": "none"}, "notes_on_the_results": {"notes": ["Aligned by the mean electrostatic potential, HSE06's valence-band top lies 0.17 eV below r²SCAN+rVV10's, and its conduction-band bottom 0.12 eV above r²SCAN+rVV10's, whose gap is 0.83 eV with the supercell's settings. Unless it is said below, a deep level stays put while those edges move, so its depth changes by that edge's shift.", "The level (+1/−1) takes more than one electron at once (negative U), and there the charge 0 lies 0.13 eV higher. The level (−1/−3) takes more than one electron at once, but there the charge −2 lies 0.08 eV higher, so near that a negative U isn't shown.", "At a charge of −3, its 4 nearest As (at first 2.62 Å away) move by 0.2 to 0.5 Å inwards. At a charge of −1, one As atom nearby moves 2.2 Å, into the empty site, and then has 2 As at 2.52 to 2.54 Å and 1 In at 2.88 Å. At a charge of +1, one As atom nearby moves 2.5 Å, into the empty site, and then has 3 As at 2.53 Å.", "These energies put the crystal 13 meV per atom above its competing phases of other formulas, which is within the functional's error, so it is taken as level with them, which narrows the chemical potentials' range or fixes them.", "At a charge of −1 the defect can capture a hole from the valence-band top, which frees 0.61 eV. The atoms then move, by 7.0 amu^½ Å in mass-weighted distance, and give 0.25 eV to phonons, so the emission peaks at 0.35 eV. Of that relaxation, 0.03 eV is the correction for the cell's size, mostly for the ions' polarisation beyond it. The motion and its forces are only those within the cell. By the forces that set off that motion, the phonons' mean energy is 13 meV, and so the Huang–Rhys factor is 20. That makes the band 0.13 eV wide at half its height in the cold, and 0.27 eV at 300 K. The two states' parabolas cross 0.12 eV up, which is the classical barrier to capture without light. Any error in HSE06's gap passes into these energies. This capture is at the level (0/−1), 0.61 eV above the valence-band top and 0.51 eV below the conduction-band bottom. That isn't among the levels above, since the state at a charge of 0 misses being stable by 0.13 eV where it comes nearest. In that state, with one unpaired electron and 60% of the atoms' spin on two In and two As, one As atom nearby moves 2.4 Å, into the empty site, and then has 3 As at 2.52 to 2.75 Å. Stiff modes rule the phonons' mean energy, so the Huang–Rhys factor is a lower bound. In our tests in GaN, this method's emission peaks were 0.15 to 0.9 eV too low.", "At a charge of −1 or above, the vacancy's holes can bond the anions around it in many ways. So further starting structures brought those anions together, or moved one towards the empty site. The most promising new structures, if any, were also relaxed in r²SCAN+rVV10, and count where it finds them clearly lower. A still lower one isn't ruled out. That near the conduction-band bottom, and at so high a charge, (−1/−3) may not lie in the gap at all, given the error of the correction for the cell's size.", "The size correction reaches 1.7 eV, so the energy at a charge of −3 is less sure. At a charge of −1 and +1 it has in effect become As on In's site beside a vacancy of As. No barrier to that change was calculated, so a plain vacancy may persist, with other levels. Only the nearest neighbours are listed, so longer bonds may be left out.", "The remaining notes are on the crystal's structure and ground state.", "At its size, the gap in r²SCAN+rVV10 is typically 20 to 40% too narrow, by our tests, and can be under half the real one."], "on_the_method": {"known_error": "This sort of defect wasn't checked systematically, but donors' levels deeper than 0.1 eV were 0.4 eV from measured ones on average, and anion vacancies' 0.6 eV; formation energies were 0.5 eV off for Schottky and Frenkel pairs, nearly all in halides, and a like calculation of neutral oxygen vacancies was 0.8 eV off."}}, "run_times": {"this_property": ["Our DFT code, r²SCAN single point, 2 runs (6 atoms): 9 s (243 k-points) and 10 s (64 k-points) on 4 vCPUs (AMD EPYC).", "Our DFT code, r²SCAN single point with band energies, 2 runs (6 atoms, 144 k-points): 7 s (bands at 3 k-points) and 16 s (bands at 87 k-points) on 4 vCPUs (AMD EPYC).", "Our DFT code, HSE06 single point (6 atoms, 147 k-points): 22 s on 16 vCPUs (AMD EPYC 9R45).", "Our DFT code, r²SCAN single point with band energies (6 atoms, 147 k-points, bands at 4 k-points): 6 s on 4 vCPUs (AMD EPYC 9R45).", "Our DFT code, r²SCAN DFPT Γ-point phonons, permittivity and Born charges with their ground state (6 atoms, 144 k-points, 576-point k-mesh for the density and further k-points of its own for the field's response): 3.1 min on 4 vCPUs (Intel Xeon 6975P-C).", "pydefect, finite-size charge corrections, 34 runs: 2 to 4 s each on 4 vCPUs, summing to 78 s.", "Its runs, timed or not, include those on the perfect crystal, and any on an element, but not those behind its hull of competing phases."]}}